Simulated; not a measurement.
{"film": "amorphous In₂O₃", "defect": "one added H", "series": "Added H atoms in amorphous In₂O₃, from site to site", "method": "Plane-wave PAW DFT in our DFT code, at the one k-point (¼, ¼, ¼) and at the film's own fixed lattice. r²SCAN found the structures, with the middle of a smooth cutoff at 330 eV in the searches and then at 540 eV. HSE06, DD-PBE0 and HISS are single points at those structures, at 510 eV. DD-PBE0 has 1/ε∞ = 0.243 of exact exchange, by the film's calculated ε∞, and HISS is a double range-separated hybrid. An even number of electrons was relaxed without spin, and then tested for a lower magnetic state in r²SCAN, but in the hybrids only at saddles with a narrow gap. \"HSE06, relaxed\" is no single point, but has each structure converged again in HSE06. At each charge DFT relaxed starting structures about the site, and for a full shell that stayed there a learned potential proposed more. The lowest form at the site was taken, which needn't be the lowest in the cell. Where hops were searched, it then settled, step by step, into any lower minimum that it reaches with its electrons kept, either over less than 0.2 eV or, if that minimum is no hop away, by a way no higher than its lowest hop. Values are for the settled form unless they say otherwise. H was searched throughout one sphere, of radius 3.5 Å about an O, so its forms lie at different places. At +1 it's a hydroxyl. At −1 it was searched as H⁻ on metal, and separately as a hydroxyl beside two electrons that metals trap within 4.2 Å of the H, and a level takes the lower of those in each method unless it says otherwise. That second search mostly began by drawing two metals together as the O between them made way. It had no learned potential, hops or settling, so how fast its form arises is unknown, and charge 0 wasn't started from it. A formation energy has the Fermi level at the conduction edge, counts O from ½O₂ and H from ½H₂ at rest, and has Kumagai and Oba's correction for a charge's images. A level (q/q′) is the Fermi level at which those charges tie. Levels are counted from the same method's conduction edge in the perfect cell, with its atoms at rest, so a negative one is in the gap and a positive one in the band. That edge is at Γ, from a 2×2×2 mesh. Electrons that spread over more than a quarter of the atoms are the band's, and give no value. Atoms' shares and charges, lengths and harmonic wavenumbers are r²SCAN's. A free energy adds the ideal gas and three modes for each atom that comes or goes, and no other change in the film's vibrations or edges. To see whether the glass itself had relaxed, each full shell's form was undone, with any missing O put back in the best of up to 25 holes. A form one hop away wasn't, and may include such a gain. It's the end of one of the lowest few hops, and others may end lower. In, Ga and Zn count as bonded to O within 2.65, 2.35 and 2.5 Å, and to H within 2.45, 2.2 and 2.25. A bond to O is broken or made if it passes that by 0.15 Å on both sides. Coordinates are in Å from the O, the vacant site, the H or the middle of two H.", "film's_making": "The film is modelled by 7 cubic, periodic and stoichiometric cells of 180 atoms, with no surface and no hydrogen of their own. A learned potential cooled each from a melt, at 30 K/ps from 1,900 to 700 K, at no pressure. Most compositions were cooled more slowly, but those like this one then tend to crystallise. 5 more of this film's cells were dropped for beginning to crystallise. r²SCAN relaxed the cells to zero pressure, though a cube keeps a shear stress of about 1 GPa, and aged them: it put a vacancy (neutral, and +2) or a proton at each O, or a hydride beside each metal atom, relaxed, undid that and relaxed again, and kept any form that was over 0.04 eV lower with no O–O or metal–metal bond. A wider search can still find lower ones. A sputtered or ALD film isn't made so, and its structure may differ.", "known_errors": "At 34 sites r²SCAN's search was repeated with twice the effort and another seed. Of their 60 forms, 49 kept their energy within 0.05 eV. Seven came out lower, by up to 0.4 eV (about 30% of r²SCAN's gap), and four higher, by up to 0.75. Forms in five compositions were relaxed again in cells eight times as large, in r²SCAN at the lower cutoff and with no new search. Some bare vacancies then gave their electrons to the band, and fell by 0.4 to 1.5 eV (30% of r²SCAN's gap or more), so the small cell can hold forms that a film wouldn't. They were all three neutral ones whose filled level lay within 0.3 eV of the conduction edge, three of 13 from there to 0.7, and seven of nine at +1 within 0.6, but none of 13 deeper forms. With electrons kept at the defect, 39 levels moved by 0.05 eV (root mean square; 4% of that gap), and 81 formation energies by 0.06, but 20 others, in which more than five atoms move over 0.5 Å, by 0.18 (15%). At the same structures, 16 r²SCAN levels differed in VASP by 0.04 eV, and 40 formation energies by 0.07 (root mean squares; 3 and 5% of the gap). From each method's conduction edge, 29 levels lay on average 0.57 eV higher in r²SCAN than in the RPA with G₀W₀'s edge, and 0.40 higher in HSE06 (19 and 14% of G₀W₀'s gap). DD-PBE0's and HISS's differed from the RPA's by 2 and 5% of it (root mean squares), though their gaps are 17% wider. Those tests were made before the hydroxyl was searched at −1. With about twice the starts its energy stayed within 0.05 eV at 17 of 24 sites, fell at six, by up to 0.3 eV (about 25% of r²SCAN's gap), and rose at one, by 0.4. A site then also starts from the whole cell's other minima, which lowered about one in eight, by a median of 0.3 eV and up to 1.2. Others may be missed by as much. In cells eight times as large, 20 forms with two electrons trapped beside one H were relaxed again too. Five of the nine whose filled level lay over r²SCAN's conduction edge or within 0.3 eV of it gave them to the band, but none of 11 deeper ones. With their electrons kept, their levels moved by 0.05 eV (root mean square; 3% of r²SCAN's gap). With the hydroxyl, 13 r²SCAN levels differed in VASP by 0.02 eV (2% of the gap), and 11 lay on average 0.57 eV over the RPA's, HSE06's 0.36 over, DD-PBE0's 0.04 under and HISS's 0.06 over (19, 12, 1 and 2% of G₀W₀'s gap). The correction for images puts its whole charge at the H, which by a model of two point charges lowers its level by about 0.02 eV.", "lab_check": "We found no measured thermodynamic level or formation energy of this defect in an amorphous film, so those and their trends with composition are unchecked. r²SCAN and HSE06 make H a shallow donor in crystalline ZnO, In₂O₃ and β-Ga₂O₃, as H or muonium is observed to be, while DD-PBE0 and HISS put its (+1/−1) level 0.3 eV under β-Ga₂O₃'s conduction edge. In dense amorphous InGaZnO₄ each method makes the lowest H⁺ stabler than the lowest H⁻ up to the conduction edge, in all eight cells, and in HSE06 no neutral atom was stable at any of 58 sites, as measured carriers and muons imply. A hydroxyl beside two trapped electrons, which was searched after that check, is stabler than the cell's lowest H⁺ at the edge in one of them in DD-PBE0 and HISS, and in none in r²SCAN or HSE06. With no bar set, H⁻'s filled level there (at the 50 or so sites where it stood out from the valence band) was on average 27% shallower in HSE06 than a measured state that grows with H but may be OH's, and 3 to 6% deeper in HISS and DD-PBE0. Five of hydrogen's harmonic wavenumbers in crystalline ZnO and In₂O₃ were 5.3% from measured ones in r²SCAN (root mean square, with the stretches' anharmonicity taken out), which just misses our bar of 5%. HSE06's gap of amorphous InGaZnO₄ is 21% under measured ones, and DD-PBE0's and HISS's are 8 to 9% over.", "cell": {"atoms": "In72 O108", "side_Å": 13.59, "film's_density_g/cm³": 6.77}, "site": "cell 7, site 91, an O that was chosen at random, apart from its cell's others", "cell's_gap_eV": {"r²SCAN": 1.05, "HSE06": 2.04, "DD-PBE0": 2.67, "HISS": 3.0, "HSE06, relaxed": 2.14}, "calculated_static_permittivity_in_the_correction": 15.9, "charges": [{"charge": "+1", "starting_structures": "53, of which 13 went to another place or bonding", "hydrogen_is": "a hydroxyl", "hydrogen": [{"nearest_O_Å": 1.027, "next_O_Å": 1.52, "between_those_O_Å": 2.55, "nearest_O's_metals": "In at 2.14 Å (5 O), In at 2.28 Å (5 O), In at 2.34 Å (6 O)", "Bader_charge_e": 0.63}], "from_the_chosen_site_Å": 3.57, "film's_change": {"furthest_move": "O by 0.49 Å", "bonds_broken": "1 In–O"}, "atoms_within_3.5_Å_xyz": "H 0.00 0.00 0.00; O 0.34 0.30 0.92; O -0.55 -0.32 -1.38; In 1.92 1.68 0.55; In -1.14 1.92 1.54; In 1.66 -1.53 1.57; In 0.09 -2.28 -1.77; O 1.50 -2.48 -0.24; In -2.72 0.03 -1.10; O 1.54 2.17 -1.51; O -2.49 1.80 -0.02; In -0.29 1.25 -2.89; O -0.30 -1.99 2.44; O 3.14 -0.21 0.46; O 0.44 3.16 0.75", "H's_wavenumbers_cm⁻¹": [2522, 1227, 1146], "formation_energy_eV": {"r²SCAN": -1.63, "HSE06": -1.49, "DD-PBE0": -1.21, "HISS": -1.11, "HSE06, relaxed": -1.46}, "of_which_the_images'_correction_in_r²SCAN_eV": 0.1, "to_add_for_a_free_energy_eV": {"for its H, against 0.05 bar of H₂": {"100 °C": 0.42}}}, {"charge": "0", "searched_without": "any start from the hydroxyl beside trapped electrons, which with one electron may be a form too, and the lowest", "starting_structures": "2, of which 2 gave electrons to the conduction band", "no_form": "r²SCAN found none here, and the hybrids weren't tried."}, {"charge": "−1", "searched_as": "H⁻ on metal", "starting_structures": "45, of which 3 went to another place or bonding and 18 gave electrons to the conduction band", "hydrogen_is": "H on metal", "hydrogen": [{"nearest_O_Å": 2.534, "its_metals": "In at 1.72 Å (5 O)", "Bader_charge_e": -0.32}], "from_the_chosen_site_Å": 3.11, "film's_change": {"furthest_move": "In by 1.37 Å", "move_over_0.5_Å": "2 In and 1 O", "bonds_broken": "2 In–O", "bonds_made": "5 In–O"}, "atoms_within_3.5_Å_xyz": "H 0.00 0.00 0.00; In 0.17 -1.71 -0.13; O -1.97 -0.82 -1.36; O 1.43 -1.49 1.77; O -2.10 1.95 0.53; O -0.16 1.18 2.74; O 0.73 -0.16 -2.95; In -3.08 0.02 0.21; In -1.26 0.69 -2.78; O 2.35 -1.92 -0.85; O -0.40 2.45 -1.95; O 1.43 2.79 0.59; In 1.80 0.35 2.65; O -2.63 -1.24 1.79; In -0.43 3.03 1.60", "H's_wavenumbers_cm⁻¹": [1735, 727, 429], "highest_filled_Kohn–Sham_level_with_over_8%_on_H,_where_near_or_over_the_valence_edge_eV": {"r²SCAN": -1.0, "HSE06": -1.78, "DD-PBE0": -2.4, "HISS": -2.55, "HSE06, relaxed": -1.92}, "formation_energy_eV": {"r²SCAN": 1.43, "HSE06": 1.5, "DD-PBE0": 1.2, "HISS": 1.3, "HSE06, relaxed": 1.42}, "of_which_the_images'_correction_in_r²SCAN_eV": 0.07, "to_add_for_a_free_energy_eV": {"for its H, against 0.05 bar of H₂": {"100 °C": 0.29}}}, {"charge": "−1", "searched_as": "a hydroxyl beside two trapped electrons", "starting_structures": "86, of which 72 gave electrons to the conduction band, 7 went to another place or bonding and 3 trapped their charge elsewhere in the film", "hydrogen_is": "a hydroxyl", "hydrogen": [{"nearest_O_Å": 1.022, "next_O_Å": 1.58, "between_those_O_Å": 2.6, "nearest_O's_metals": "In at 2.11 Å (6 O), In at 2.24 Å (6 O), In at 2.40 Å (5 O)", "Bader_charge_e": 0.61}], "trapped_electrons": {"of_the_highest_filled_level": "In with 5 O has 18% (and gains 0.56 e), In with 5 O has 10% (and gains 0.33 e)", "closest_of_those_metals": "In–In at 2.86 Å, against 3.33 in the perfect film"}, "from_the_chosen_site_Å": 3.37, "film's_change": {"furthest_move": "O by 1.99 Å", "move_over_0.5_Å": "3 O", "bonds_broken": "2 In–O", "bonds_made": "3 In–O"}, "atoms_within_3.5_Å_xyz": "H 0.00 0.00 0.00; O -0.06 0.81 -0.62; O 0.01 -1.34 0.83; In 2.00 0.92 -1.05; In -2.20 0.42 -1.19; In -1.72 -0.09 2.04; O -2.17 1.51 0.68; O 2.53 0.42 1.03; O 1.66 -0.93 -2.12; O -1.48 -1.41 -2.08; In -1.06 -2.70 -0.39; In -0.54 2.84 0.56; In 1.89 -1.58 1.66; O -2.78 -1.23 0.55; O 1.72 2.86 -0.13; In 0.03 -0.64 -3.41", "H's_wavenumbers_cm⁻¹": [2597, 1323, 1022], "trapped_electrons'_Kohn–Sham_level_eV": {"r²SCAN": 0.2, "HSE06": -0.14, "DD-PBE0": -0.71, "HISS": -0.46, "HSE06, relaxed": -0.44}, "formation_energy_eV": {"r²SCAN": 1.65, "HSE06": 1.7, "DD-PBE0": 1.44, "HISS": 1.76, "HSE06, relaxed": 1.59}, "of_which_the_images'_correction_in_r²SCAN_eV": 0.06, "to_add_for_a_free_energy_eV": {"for its H, against 0.05 bar of H₂": {"100 °C": 0.42}}, "relaxed_at_+1,_in_r²SCAN_at_the_lower_cutoff": {"over_the_form_given_at_+1_eV": 2.23, "film's_furthest_atom_from_its_first_place_Å": 1.78}}], "level_(+1/−1)_from_the_conduction_edge_eV": {"r²SCAN": 1.53, "HSE06": 1.49, "DD-PBE0": 1.21, "HISS": 1.2, "HSE06, relaxed": 1.44}, "that_level_with_each_form_at_−1_eV": {"searched as H⁻ on metal": {"r²SCAN": 1.53, "HSE06": 1.49, "DD-PBE0": 1.21, "HISS": 1.2, "HSE06, relaxed": 1.44}, "searched as a hydroxyl beside two trapped electrons": {"r²SCAN": 1.64, "HSE06": 1.6, "DD-PBE0": 1.32, "HISS": 1.43, "HSE06, relaxed": 1.53}}, "stable_charge_at_the_conduction_edge,_before_any_hop": {"r²SCAN": "+1", "HSE06": "+1", "DD-PBE0": "+1", "HISS": "+1", "HSE06, relaxed": "+1"}, "those_methods_agree_on_it": true, "repeats": [{"method": "r²SCAN in VASP 6.6.1, with its usual PAW potentials (In_d, Ga_d, Zn, O and H), at 600 eV and at the same k-point and structures. Where a filled level lies within 0.5 eV of the conduction edge, the lower of a singlet and a triplet is taken. A charged cell's PBEsol start warns of BRMIX, as it begins from neutral atoms. The gases, the alignment, the gap and the edge are VASP's own, the last two from a run at Γ alone.", "cell's_gap_eV": 1.03, "formation_energy_by_charge,_with_the_first_form_at_−1_eV": {"+1": -1.64, "−1": 1.35}, "level_(+1/−1)_with_the_first_form_at_−1,_from_the_conduction_edge_eV": 1.5}], "notes": ["At charge +1, it settled outside the places or the bonding that were searched, and the values are for where it went.", "In the first form at −1, the film doesn't go back once the defect is undone, but in r²SCAN stays 0.11 eV over where it began.", "In the second form at −1, in r²SCAN and HSE06, the highest filled level lies over the conduction edge or within 0.3 eV of it, so in a larger cell the band may take its electrons.", "In the second form at −1, a start whose charge was trapped further off, and so doesn't count as this defect's, lay 0.8 eV lower in the search.", "In the second form at −1, the film doesn't go back once the defect is undone, but in r²SCAN stays 1.46 eV over where it began."], "note_on_the_runs": "A run of rough relaxations has up to four, with the time of all and the steps of the longest.", "run_times": ["rough r²SCAN relaxations of a search, in our DFT code, 32 runs (180 to 181 atoms): 52 to 708 s each on 8 vCPUs (AMD EPYC).", "relaxations with a learned potential, and not DFT, 2 runs (181 atoms): 7 s each on one shared H100.", "r²SCAN relaxation and single point, in our DFT code, 5 runs (180 to 181 atoms): 230 to 401 s each on 8 vCPUs (AMD EPYC, Intel Xeon).", "single points in HSE06, DD-PBE0, HISS, with the search for lower states, in our DFT code, 3 runs (180 to 181 atoms): 42 to 46 s each on one H200.", "HSE06 relaxation and single point, in our DFT code, 2 runs (181 atoms): 22 to 26 s each on one H200.", "r²SCAN force constants by finite differences, in our DFT code, 3 runs (181 atoms): 378 to 900 s each on 8 vCPUs (AMD EPYC, Intel Xeon).", "the molecule H₂ in each method, in our DFT code (2 atoms): 69 s on one H200.", "rough r²SCAN relaxations of a search, in our DFT code, 24 runs (180 to 181 atoms): 178 to 4,401 s each on 4 vCPUs (AMD EPYC, Intel Xeon).", "single points in HSE06, DD-PBE0, HISS, with the search for lower states, in our DFT code (181 atoms): 43 s on one H100.", "HSE06 relaxation and single point, in our DFT code, 2 runs (180 to 181 atoms): 21 to 42 s each on one H100.", "r²SCAN relaxation and single point, in our DFT code (180 atoms): 17 s on one H200.", "single points in r²SCAN, HSE06, DD-PBE0, HISS, with the search for lower states, in our DFT code (180 atoms): 144 s on one H200.", "single points in HSE06, with the search for lower states, in our DFT code (180 atoms): 45 s on one H200."]}